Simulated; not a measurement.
{"material": "amorphous SiO₂/largely crystalline HfO₂ with an oxide layer of Be, at 3.6×10¹⁴ cations/cm²", "family": "thinner and thicker dipole layers between amorphous silica and largely crystalline hafnia", "design": {"dopant": "Be", "codopant": null, "share": 50, "cations": 4}, "added_cations_1e14_per_cm2": {"Be": 3.63}, "method": "Learned potentials made this structure. NEP89 quenched the two films, and PET-MAD relaxed them, and then, with every mass set to 25 u, melted the middle of the stack at 5000 K, held it at 3200 K for 4.5 ps, cooled it to 1400 K in 9 ps and then to 100 K, and relaxed it. r²SCAN at 500 eV (PAW, Γ point, dipole correction) then relaxed it for up to 12 steps, towards 0.12 eV/Å. Atoms tagged 0 stayed where the potentials put them, and those tagged 2 moved as one body. The undoped stacks' and crystalline oxides' values were calculated beforehand in the DFT code, with the same PAW files. A threshold shift is the vacuum step of a blank, which is the same stack with a layer of HfO₂, less this stack's. The blank's layer has as many cations as this one. What HSE06 adds to the blank is taken from a blank with eight. No cell was tested for whether bonds still join the silica to the hafnia.", "check_against_measurements": "At this dose the method failed its check. With La, Al and Y, mean shifts from the blank were 0.165 V off, where predicting no shift gives 0.166, though the three came out in the measured order. From the stack with no layer, which wasn't the check's zero, they were 0.05 V off. The measured values were interpolated or scaled from other doses, and the other elements and quantities are unchecked at this one. No measured shift was compared for Be.", "limits": "There is no silicon channel, gate metal or fixed charge, and the layer was put at the interface by hand. The potentials have no explicit long-range electrostatics. PET-MAD's energies favour large dipoles more than r²SCAN's do, so it probably exaggerates differences between layers. The slab's free faces can set its gap. The melt's height is fixed by an assumed volume for each oxide, which the added thickness mostly repeats.", "note": "This is one small glass. Its step scatters from glass to glass by 0.6 to 1.2 V, depending on the layer, so only the mean of many is a prediction. A state's shares are as the DFT code divides it among the atoms, and another division would give other shares.", "zero_of_the_shifts": "The blank only adds HfO₂ to HfO₂, which should shift nothing, yet its vacuum step lies 0.21 ± 0.05 V from that of the stack with no layer, for an unknown cause. So the zero of these shifts is unsure by about that much, and those from the blank were mostly more negative than the measured ones.", "threshold_shift_of_all_cells_V": {"mean": 0.007, "standard_error": 0.064, "cells": 128, "mean_from_the_stack_with_no_layer": 0.22}, "r2SCAN": {"vacuum_step_hafnia_less_silica_eV": -2.125, "slab_gap_eV": 3.84, "highest_filled_state_shares": {"O": 0.93, "Si": 0.04, "Hf": 0.01, "Be": 0.02}, "lowest_empty_state_shares": {"O": 0.39, "Si": 0.0, "Hf": 0.59, "Be": 0.01}, "threshold_shift_V": 0.855, "largest_force_left_eV_per_angstrom": 0.595, "dopants": {"Be": {"effective_coordination_number": 2.63, "oxygen_bond_angstrom": 1.542, "share_of_its_oxygens_on_Si": 0.5, "share_of_its_oxygens_on_Hf": 0.5}}, "Si_O_Si_bridges": 42, "oxygens_on_one_Si": 12, "O_O_bonds": 0}, "structure_from_the_learned_potentials": {"cell_angstrom": [10.5, 10.5, 27.0], "elements": "O O Si Si O O O O O Si O O O Si Si Si O O Si O Si O O Si O Si O Si O O O O O O O Si Si O Si O Si Si Si O O O Si Si O Si O O O O Si O O Si O O O O O O Si O O O O O Si O Hf O O O O Hf Hf Hf O O O O O Hf O Hf O Hf O O O O Hf Hf O O Hf O O O Hf Hf Hf O O O O Hf O O Hf O O Hf Hf O O O O O O O O Hf O Hf O O O O Hf O O O Hf Hf O Hf O O Hf O O Be O Be Be O Be O", "tags": "01011100010100111110101100111011011000000010000101000001101110110101001122121222111121212111222212121112122211222112112212211112111212212221121211111111", "positions_angstrom": [[4.548, 9.423, 6.216], [9.816, 3.439, 9.318], [1.286, 8.733, 8.825], [0.569, 2.474, 9.684], [5.312, 0.055, 11.959], [3.822, 1.934, 10.924], [8.358, 1.677, 8.386], [8.595, 7.397, 7.68], [8.01, 4.345, 7.491], [4.454, 5.466, 10.012], [7.079, 8.586, 5.726], [0.46, 1.32, 10.876], [4.397, 6.359, 8.603], [4.321, 5.8, 7.106], [6.328, 9.992, 13.079], [3.948, 0.897, 12.186], [8.9, 8.693, 10.039], [6.639, 6.411, 13.481], [5.31, 5.766, 12.815], [0.946, 1.65, 8.368], [9.358, 7.378, 9.131], [2.76, 8.645, 8.137], [5.966, 1.472, 9.61], [1.184, 3.013, 13.874], [8.089, 6.135, 5.5], [7.242, 4.876, 6.147], [7.378, 9.024, 12.297], [4.603, 2.37, 9.594], [2.596, 0.068, 12.245], [6.336, 0.711, 5.244], [3.936, 4.694, 16.338], [3.034, 5.504, 10.805], [6.229, 2.314, 7.284], [5.385, 9.095, 14.075], [0.439, 1.64, 13.439], [0.662, 1.818, 6.757], [0.393, 9.435, 6.15], [3.767, 2.085, 8.218], [6.037, 2.273, 5.686], [2.039, 2.406, 6.182], [8.977, 3.139, 7.955], [6.831, 1.205, 8.284], [9.948, 1.174, 12.215], [0.237, 0.528, 5.851], [6.647, 10.227, 7.663], [4.456, 2.57, 5.545], [3.451, 2.866, 6.801], [8.856, 8.791, 11.678], [1.895, 8.942, 5.708], [1.832, 4.579, 11.33], [9.952, 2.892, 6.672], [6.951, 3.549, 5.174], [3.434, 4.455, 7.083], [9.718, 8.455, 5.557], [8.378, 7.651, 6.092], [4.901, 3.96, 9.61], [1.718, 3.477, 10.149], [3.227, 8.516, 6.564], [5.523, 7.007, 15.992], [0.499, 5.413, 11.536], [8.152, 3.039, 14.452], [3.613, 6.975, 6.236], [7.122, 0.581, 13.942], [5.476, 5.921, 11.195], [6.135, 9.835, 6.166], [8.921, 6.08, 10.004], [0.512, 7.299, 9.002], [9.412, 7.366, 12.202], [0.296, 9.447, 7.763], [5.799, 5.492, 6.54], [9.43, 5.857, 11.554], [1.401, 9.425, 10.209], [1.472, 0.249, 20.296], [5.307, 9.003, 19.817], [3.842, 1.924, 16.935], [0.104, 0.253, 21.769], [6.607, 7.138, 18.247], [9.309, 1.999, 21.396], [1.471, 7.249, 20.295], [9.309, 8.997, 21.399], [2.104, 3.741, 12.74], [4.064, 9.231, 16.724], [0.8, 9.555, 16.212], [6.214, 3.812, 18.171], [5.352, 7.252, 21.775], [4.308, 3.11, 14.843], [8.164, 0.249, 21.824], [2.222, 5.69, 17.078], [2.584, 1.999, 20.012], [5.321, 5.625, 17.628], [1.782, 3.732, 18.13], [2.173, 2.698, 15.166], [0.104, 7.252, 21.769], [8.164, 3.75, 21.823], [4.056, 8.998, 21.4], [6.72, 7.249, 20.301], [7.309, 8.942, 16.146], [0.057, 5.505, 19.812], [9.312, 3.781, 15.899], [7.832, 1.999, 20.013], [1.294, 7.193, 18.22], [9.217, 7.779, 17.71], [4.106, 7.841, 14.83], [1.472, 3.749, 20.295], [9.405, 9.008, 16.265], [8.163, 7.248, 21.826], [5.352, 0.251, 21.774], [7.833, 5.5, 20.012], [0.189, 5.314, 16.708], [1.847, 2.012, 17.152], [7.834, 8.998, 20.013], [5.352, 3.751, 21.775], [4.056, 5.498, 21.401], [8.741, 2.158, 12.051], [8.993, 3.798, 18.11], [4.057, 1.998, 21.402], [2.161, 8.86, 17.405], [3.754, 6.687, 18.028], [0.057, 9.003, 19.812], [5.306, 5.504, 19.818], [2.387, 7.315, 15.82], [0.104, 3.75, 21.767], [2.911, 3.75, 21.823], [4.15, 1.661, 13.601], [10.267, 2.099, 16.902], [5.626, 1.998, 17.63], [0.11, 4.04, 14.456], [6.721, 0.248, 20.302], [6.486, 0.24, 18.11], [8.048, 5.459, 16.286], [6.044, 2.359, 15.686], [2.912, 0.249, 21.824], [9.4, 5.865, 18.055], [0.057, 2.004, 19.81], [2.585, 8.999, 20.009], [1.84, 0.287, 18.195], [9.308, 5.499, 21.397], [6.72, 3.75, 20.301], [5.305, 2.004, 19.817], [7.469, 7.0, 15.096], [9.284, 7.746, 14.877], [2.911, 7.249, 21.822], [5.861, 8.874, 17.514], [2.584, 5.499, 20.011], [8.591, 4.812, 12.394], [9.82, 2.552, 18.362], [5.107, 4.285, 13.475], [8.487, 3.406, 12.899], [7.106, 1.911, 14.591], [4.013, 6.61, 13.352], [1.6, 0.005, 11.142], [9.734, 10.066, 12.252]]}, "structure_after_r2SCAN": {"cell_angstrom": [10.5, 10.5, 27.0], "elements": "O O Si Si O O O O O Si O O O Si Si Si O O Si O Si O O Si O Si O Si O O O O O O O Si Si O Si O Si Si Si O O O Si Si O Si O O O O Si O O Si O O O O O O Si O O O O O Si O Hf O O O O Hf Hf Hf O O O O O Hf O Hf O Hf O O O O Hf Hf O O Hf O O O Hf Hf Hf O O O O Hf O O Hf O O Hf Hf O O O O O O O O Hf O Hf O O O O Hf O O O Hf Hf O Hf O O Hf O O Be O Be Be O Be O", "tags": "01011100010100111110101100111011011000000010000101000001101110110101001122121222111121212111222212121112122211222112112212211112111212212221121211111111", "positions_angstrom": [[4.548, 9.423, 6.216], [9.823, 3.436, 9.315], [1.286, 8.733, 8.825], [0.625, 2.525, 9.663], [5.522, 0.668, 12.227], [3.666, 1.845, 10.864], [8.358, 1.677, 8.386], [8.595, 7.397, 7.68], [8.01, 4.345, 7.491], [4.41, 5.527, 10.014], [7.079, 8.586, 5.726], [0.632, 1.435, 10.912], [4.397, 6.359, 8.603], [4.321, 5.8, 7.106], [6.599, 10.331, 13.091], [3.943, 1.068, 12.27], [9.026, 8.822, 9.972], [6.536, 6.6, 13.458], [5.182, 6.092, 12.755], [0.946, 1.65, 8.368], [9.364, 7.452, 9.099], [2.76, 8.645, 8.137], [5.94, 1.501, 9.608], [1.017, 3.301, 13.761], [8.089, 6.135, 5.5], [7.242, 4.876, 6.147], [7.514, 9.541, 12.019], [4.558, 2.373, 9.608], [2.86, -0.16, 12.377], [6.336, 0.711, 5.244], [3.699, 5.237, 16.137], [2.972, 5.678, 10.766], [6.229, 2.314, 7.284], [5.69, 9.222, 13.898], [0.57, 1.764, 13.454], [0.662, 1.818, 6.757], [0.393, 9.435, 6.15], [3.767, 2.085, 8.218], [6.037, 2.273, 5.686], [2.039, 2.406, 6.182], [8.977, 3.139, 7.955], [6.831, 1.205, 8.284], [10.105, 1.278, 12.214], [0.237, 0.528, 5.851], [6.647, 10.227, 7.663], [4.456, 2.57, 5.545], [3.451, 2.866, 6.801], [8.973, 8.971, 11.602], [1.895, 8.942, 5.708], [1.746, 4.753, 11.217], [9.952, 2.892, 6.672], [6.951, 3.549, 5.174], [3.434, 4.455, 7.083], [9.718, 8.455, 5.557], [8.378, 7.651, 6.092], [4.804, 3.97, 9.749], [1.716, 3.634, 10.049], [3.227, 8.516, 6.564], [5.071, 7.659, 15.792], [0.405, 5.566, 11.445], [7.917, 3.402, 14.393], [3.613, 6.975, 6.236], [7.42, 0.764, 14.184], [5.411, 6.106, 11.148], [6.135, 9.835, 6.166], [8.832, 6.196, 9.953], [0.512, 7.299, 9.002], [9.315, 7.487, 12.157], [0.296, 9.447, 7.763], [5.799, 5.492, 6.54], [9.322, 5.975, 11.49], [1.46, 9.439, 10.215], [1.146, 0.911, 20.076], [4.981, 9.666, 19.597], [3.572, 2.583, 16.874], [-0.222, 0.915, 21.549], [6.247, 7.799, 18.026], [8.983, 2.661, 21.177], [1.145, 7.911, 20.075], [8.983, 9.66, 21.179], [1.997, 3.955, 12.645], [3.615, 9.9, 16.323], [0.386, 10.193, 15.797], [5.97, 4.473, 17.938], [5.026, 7.914, 21.555], [4.041, 3.508, 14.749], [7.838, 0.911, 21.605], [2.01, 6.275, 16.727], [2.258, 2.661, 19.793], [5.013, 6.27, 17.431], [1.453, 4.416, 17.938], [1.926, 3.265, 15.132], [-0.222, 7.914, 21.55], [7.838, 4.412, 21.604], [3.73, 9.66, 21.18], [6.394, 7.912, 20.081], [6.858, 9.626, 16.169], [-0.269, 6.167, 19.592], [9.059, 4.426, 15.698], [7.506, 2.662, 19.793], [0.889, 7.74, 17.901], [8.99, 8.549, 17.1], [3.799, 8.564, 14.423], [1.146, 4.412, 20.076], [8.875, 9.947, 15.741], [7.837, 7.91, 21.606], [5.026, 0.913, 21.554], [7.507, 6.162, 19.792], [0.022, 5.933, 16.219], [1.562, 2.636, 17.066], [7.508, 9.661, 19.793], [5.026, 4.413, 21.555], [3.73, 6.161, 21.181], [8.866, 2.241, 12.141], [8.864, 4.594, 17.851], [3.731, 2.66, 21.182], [1.69, 9.471, 16.974], [3.395, 7.319, 17.791], [-0.269, 9.666, 19.593], [4.98, 6.166, 19.598], [2.156, 7.891, 15.469], [-0.222, 4.413, 21.548], [2.585, 4.412, 21.604], [3.785, 1.969, 13.61], [9.995, 2.734, 16.735], [5.378, 2.631, 17.47], [-0.214, 4.245, 14.113], [6.395, 0.91, 20.082], [6.098, 0.858, 17.967], [7.904, 6.158, 16.045], [5.783, 2.68, 15.504], [2.586, 0.911, 21.604], [9.388, 6.707, 17.647], [-0.269, 2.666, 19.591], [2.259, 9.662, 19.789], [1.476, 0.838, 17.95], [8.982, 6.161, 21.178], [6.394, 4.412, 20.081], [4.979, 2.667, 19.597], [7.032, 7.66, 14.963], [8.634, 8.683, 14.387], [2.585, 7.911, 21.603], [5.349, 9.506, 17.347], [2.258, 6.162, 19.791], [8.437, 4.913, 12.233], [9.556, 3.282, 18.144], [4.825, 4.64, 13.38], [8.515, 3.565, 12.881], [6.997, 2.212, 14.599], [3.952, 7.079, 13.211], [1.74, -0.144, 11.296], [9.986, 10.149, 12.213]]}, "run_times": ["melt and quench of 2 cells with the learned potential PET-MAD, 64 runs (152 atoms): 2,042 to 4,110 s each on 4 vCPUs (AMD EPYC, Intel Xeon).", "r²SCAN relaxation, 128 runs (152 atoms): 95 to 919 s each on 16 vCPUs (AMD EPYC, Intel Xeon).", "HSE06 single point, 4 runs (152 atoms): 384 to 696 s each on 16 vCPUs (AMD EPYC, Intel Xeon)."]}